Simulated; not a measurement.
{"formula": "TlHgBr3", "space_group": "P2_1/m", "property": "one free layer's structure and bands, and the energy to peel it off the crystal", "method": {"name": "r²SCAN+rVV10, with HSE06 for the gap that is marked so", "program": "dft", "known_error": "In our tests its exfoliation energies lay within the wide scatter of measurements for three crystals and 35% under the one measurement for a fourth, the gaps of 11 monolayers were on average a fifth narrower than tunnelling spectra give on a substrate (which itself narrows them), and the ionisation energies of three dichalcogenides were within 0.15 eV of the usual values on a substrate, so that with the narrow gaps their affinities came out 0.4 to 0.6 eV too large, while wide-gap BN's ionisation energy was 1.5 eV too small. Those tests were all without HSE06."}, "notes": ["Energies are for each Å² that the layer has in the crystal.", "Here k is in the reciprocal vectors of the layer's cell.", "The layer's other figures leave out spin–orbit coupling.", "The layer was relaxed with about 14 Å of vacuum between its images, keeping its symmetry, and wasn't tested for distortions or unstable vibrations. Its cell is converged to about 0.3% by its stress, with any steps made between relaxations in fixed cells.", "The space group and the ground state are the bulk crystal's, as are the sizes of the errors in the later notes, though their warnings about the method hold for the layer too.", "The remaining notes are on the crystal's structure and ground state.", "Without spin–orbit coupling, the gap in r²SCAN+rVV10 of a halide of Tl or Pb is typically about 10% too narrow."], "caution": "Some of these results are doubtful; see the notes after them.", "structure": {"free_layer": {"layer_group_in_its_standard_setting": "p2_1/m11", "cell": {"a": 4.322, "b": 8.254, "gamma": 90.0}, "columns": ["element", "x", "y", "height_Å"], "atoms": [["Tl", 0.75, 0.2834, -1.682], ["Tl", 0.25, 0.7166, 1.682], ["Hg", 0.25, 0.733, -2.749], ["Hg", 0.75, 0.267, 2.749], ["Br", 0.25, 0.4553, -3.764], ["Br", 0.25, 0.0311, -3.153], ["Br", 0.75, 0.6931, -0.864], ["Br", 0.25, 0.3069, 0.864], ["Br", 0.75, 0.9689, 3.153], ["Br", 0.75, 0.5447, 3.764]], "relaxed_in": "r²SCAN+rVV10"}, "bulk_crystal": {"cell": {"a": 8.461, "b": 4.592, "c": 8.618, "beta": 100.97}, "sites": [["Tl", "2e", 0.2286, 0.25, 0.329], ["Hg", "2e", 0.346, 0.25, 0.8083], ["Br", "2e", 0.0496, 0.25, 0.8077], ["Br", "2e", 0.6486, 0.25, 0.908], ["Br", "2e", 0.6435, 0.25, 0.4002]], "relaxed_in": "r²SCAN+rVV10", "starting_structure": "a calculated one from the Alexandria database"}}, "values": {"exfoliation_energy_meV_per_Å2": 19.8, "exfoliation_energy_meV_per_atom": 77, "layer_band_gap_eV": 2.41, "layer_gap_is_direct": false, "layer_least_direct_gap_eV": 2.67, "layer_valence_top_at": "a point near k = (0.12, 0.47)", "layer_conduction_bottom_at": "Γ", "layer_band_gap_hse06_eV": 3.03, "layer_band_gap_with_spin_orbit_eV": 2.35, "layer_ionisation_energy_eV": 6.94, "layer_electron_affinity_eV": 4.53, "layer_magnetic_order": "none", "layer_thickness_between_outermost_nuclei_Å": 7.53, "layer_strain_when_freed_percent": {"least": -5.9, "greatest": -2.5}, "layer_spacing_in_the_crystal_Å": 8.46, "shortest_contact_between_layers_Å": 3.35}, "ground_state": {"method": "r²SCAN+rVV10", "program": "dft", "energy_above_hull_meV_per_atom": 24, "magnetic_order": "none"}, "notes_on_the_results": {"notes": ["The layer changes its shape when it's freed, with atoms moving by up to 0.6 Å.", "Where the edges lie is less sure than the gap, since other valleys may come close.", "In HSE06, by the DFT code, at the same positions and without spin–orbit coupling, the layer's gap is 3.03 eV, indirect by 0.29 eV. The crystal's gap in HSE06 is 2.87 eV.", "In the DFT code's r²SCAN+rVV10, the layer's gap is 2.35 eV with spin–orbit coupling and 2.41 eV without.", "The shortest contact between the crystal's layers is Hg–Br, which may be partly a chemical bond, unlike those in the van der Waals crystals of our tests.", "The remaining notes are on the crystal's structure and ground state.", "The crystal lies 24 meV per atom above another structure of this formula, one built by analogy with a form of TlCdBr₃, in space group Pnma."]}, "run_times": {"this_property": ["r²SCAN+rVV10 single point, 15 runs (10 atoms): from 12 s to 27 s (both of those: 60 k-points) on 4 vCPUs (Intel Xeon), summing to 4.3 min.", "r²SCAN+rVV10 relaxation in a fixed cell, 6 runs (10 atoms, 15 k-points, cell with vacuum): from 9 s (5 steps) to 14 s (8 steps) on 16 vCPUs (Intel Xeon), summing to 72 s.", "r²SCAN+rVV10 single point with band energies, 4 runs (10 atoms, 18 k-points, cell with vacuum): from 8 s to 19 s (both of those: bands at 64 k-points) on 16 vCPUs, summing to 51 s.", "HSE06 single point with band energies (10 atoms, 18 k-points, bands at 2 k-points, cell with vacuum): 11 s on 32 vCPUs (AMD EPYC).", "HSE06 single point with band energies (10 atoms, 45 k-points, bands at 7 k-points): 17 s on 16 vCPUs (Intel Xeon).", "r²SCAN+rVV10+SOC single point with band energies (10 atoms, 15 k-points, bands at 14 k-points, cell with vacuum): 20 s on 16 vCPUs (Intel Xeon).", "Together these used 66 vCPU-minutes."]}}